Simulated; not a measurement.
{"formula": "PuO2", "space_group": "Fm-3m", "property": "orbital make-up of the electronic states", "method": {"name": "r²SCAN+U (U = 1 eV on Pu), with Löwdin's projections of the states", "program": "dft", "known_error": "We haven't tested it with a U on an f shell, and without a U another choice of orbitals often changes a share by 10 to 60% of itself, and typically moves a centre by 0.1 eV, or by 0.3 for an early metal's d and 0.7 for a metal's p."}, "notes": ["The DFT code projects the states on free atoms' orbitals, made orthogonal by Löwdin's method, and our own script averages over energy, so counts and shares are approximate.", "A shell's centre is the mean energy of the middle 80% of its filled states, over all its element's atoms, and its marks are the means around their 10% and 90% points. Its count includes its share of the bonds, so a formally empty shell has one too.", "What a shell has below the lowest energy that is counted, as in the 2s bands of N, O and F, is left out, so its count can be short.", "Energies are from the valence-band top, and states are counted down to −12 eV. A shell may have gaps between its marks, so its centre is a mean and needn't be a level. Weight in a distant band can pull a mark far out, and the centre too.", "The U lowers the filled states of the shell that it acts on and raises the empty ones, so these figures depend on its size.", "In reality the 5f states of Pu are much changed by spin–orbit coupling and by correlation, which are left out, so their figures are only a rough guide.", "The shares of the highest filled and the lowest empty state are means over any states that are degenerate with them. Those within 0.3 eV can differ, since a flatter band nearby can outweigh that state.", "The rest of the states lies in shells that aren't named, such as most elements' outer s, or in no orbital, as between the atoms. Most metals' empty p shells aren't projected on, so their neighbours' counts and shares take in part of that weight.", "The d shell of Pu is wide enough to take in part of the neighbours' states, so its weight in the filled states can be too high.", "The remaining notes are on the crystal's structure and ground state.", "With spin–orbit coupling a gap in r²SCAN+U is usually too narrow, so it needn't be nearer the real one than the gap without.", "r²SCAN+U can choose the wrong magnetic order, or give one to a crystal that really has none."], "caution": "The crystal's structure or ground state is in some doubt; see the notes after the results.", "values": {"filled_shells": {"Pu 6d": {"electrons_per_atom": 1.3, "centre_eV": -3.54, "lower_mark_eV": -4.5, "upper_mark_eV": -1.7}, "Pu 5f": {"electrons_per_atom": 4.7, "centre_eV": -1.21, "lower_mark_eV": -3.0, "upper_mark_eV": -0.2}, "O 2p": {"electrons_per_atom": 4.7, "centre_eV": -2.59, "lower_mark_eV": -4.2, "upper_mark_eV": -0.8}}, "shares_within_0.3_eV_of_the_valence_band_top_percent": {"Pu 5f": 60, "O 2p": 36, "Pu 6d": 1, "the rest": 3}, "shares_within_0.3_eV_of_the_conduction_band_bottom_percent": {"Pu 5f": 92, "O 2p": 5, "Pu 6d": 2, "the rest": 1}, "shares_of_the_highest_filled_state_percent": {"Pu 5f": 51, "O 2p": 45, "the rest": 4}, "shares_of_the_lowest_empty_state_percent": {"Pu 5f": 93, "Pu 6d": 4, "O 2p": 3, "the rest": 1}}, "structure": {"cell": {"a": 5.411}, "sites": [["Pu", "4a", 0, 0, 0], ["O", "8c", 0.25, 0.25, 0.25]], "relaxed_in": "r²SCAN+U (U = 1 eV on Pu)", "starting_structure": "a measured one from the Crystallography Open Database"}, "ground_state": {"method": "r²SCAN+U", "program": "dft", "energy_above_hull_meV_per_atom": 0, "magnetic_order": "antiferromagnetic"}, "notes_on_the_results": {"notes": ["The remaining notes are on the crystal's structure and ground state.", "The ground state's moments on plutonium are the spins alone, without the orbital moments that spin–orbit coupling brings. The real moments on plutonium, and their order, may be quite different, or they may vanish.", "An order of the f orbitals strains the crystal by up to 0.8% and shifts atoms by up to 0.03 Å, which is averaged out in the structure that is given.", "The electrons with a U may settle in several states, and this is the lowest that a search found in this cell."]}, "run_times": {"this_property": ["r²SCAN+U single point with density of states (6 atoms, 8×8×8 k-mesh, 18×18×18 k-mesh for the density of states, spin-polarised): 14 s on 16 vCPUs (AMD EPYC)."]}}